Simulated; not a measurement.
{"formula": "BaCu2O3", "space_group": "Cmmm", "property": "lattice thermal conductivity", "of": {"temperature_K": 600}, "method": {"name": "the phonons' Boltzmann equation with three-phonon, four-phonon and isotope scattering but none by spins, and wave-like tunnelling between branches, on forces from r²SCAN", "program": "The DFT code, phono3py 4.13 and FourPhonon 1.3, with our own scripts for the force constants", "known_error": "In our test of r²SCAN near 300 K on 7 crystals with such strongly damped phonons, it was typically a factor of 1.4 from the measured value, and mostly too low. None of those was a metal or a magnet, or held hydrogen."}, "notes": ["The crystal is taken as perfectly ordered, and any mixing of its elements on one kind of site, as in a solid solution, would usually lower the conductivity, and greatly if their masses differ widely.", "The conductivity is a mean over directions, for the perfect lattice as it is at 0 K, whether or not that survives to this temperature.", "The force constants were fitted to the forces in 76 randomly displaced supercells, with Born charges found by perturbation theory with PBEsol+U, on the crystal as relaxed in that, with a U of 7 eV on Cu.", "The strongest bonds set the cubic forces' share, which says little of a loosely held atom.", "The carriers' medians are weighted by the heat that each mode carries, and that of the free path needn't be the product of the other two. These medians follow whichever modes still carry the heat, so more scattering can raise them.", "The carriers' speed along a direction is only its part that way, and the figures that name no direction are of the mean.", "Branches are counted from the lowest at each wavevector.", "The phonons' mesh has 1,950 wavevectors, and a listed mode's share of the heat is that of all its equivalent wavevectors together. The modes nearest Γ also stand for the longer waves that the mesh misses, so their shares, and those of the lowest frequencies, depend on the mesh.", "Tunnelling between branches is in the conductivity, and is left out of the shares of the heat and of the medians.", "The grains' walls are taken to scatter every phonon. The values by axis within one grain have the bulk crystal's tunnelling.", "An element's sites are numbered in the order in which the structure lists them.", "The heat capacity and the diffusivity too are the vibrations' alone.", "Wavevectors q are in the reciprocal axes of the conventional cell. After ≡ comes the shortest equivalent one.", "The remaining notes are on the crystal's structure and ground state.", "r²SCAN can choose the wrong magnetic order, or give one to a crystal that really has none."], "caution": "Some of these results are doubtful; see the notes after them.", "values": {"conductivity_W_per_m_K": 3.2, "conductivity_by_axis_W_per_m_K": {"a": 4.3, "b": 3.6, "c": 1.7}, "isotopically_pure_conductivity_W_per_m_K": 3.2, "conductivity_in_100_nm_grains_W_per_m_K": 2.5, "conductivity_by_axis_within_one_100_nm_grain_W_per_m_K": {"a": 3.5, "b": 2.7, "c": 1.3}, "frequency_below_which_heat_is_carried_in_100_nm_grains_cm-1": {"50%": 81, "90%": 264}, "percent_of_heat_by_the_lowest_three_branches_in_100_nm_grains": 58, "lattice_thermal_diffusivity_mm2_per_s": 1.2, "isochoric_heat_capacity_MJ_per_m3_K": 2.65, "heat_carriers": {"median_free_path_nm": 9.0, "median_speed_km_per_s": 2.9, "median_lifetime_ps": 3.5, "percent_of_heat_capacity_that_carries_half_the_heat": 1.4}, "heat_carriers_along_the_best_direction": {"median_speed_km_per_s": 2.4, "median_lifetime_ps": 2.4, "percent_of_heat_capacity_that_carries_half_the_heat": 1.8}, "heat_carriers_along_the_worst_direction": {"median_speed_km_per_s": 1.8, "median_lifetime_ps": 4.2, "percent_of_heat_capacity_that_carries_half_the_heat": 0.56}, "frequency_below_which_heat_is_carried_cm-1": {"50%": 59, "90%": 247}, "percent_of_heat_by_frequency_cm-1": {"0 to 50": 41, "50 to 100": 25, "100 to 150": 11, "150 to 200": 8, "200 to 250": 6, "250 to 300": 4, "300 to 350": 1, "over 350": 4}, "percent_of_heat_by_branch": {"1": 20, "2": 28, "3": 20, "4": 3, "5": 4, "6": 4, "7 to 18": 21}, "modes_that_carry_the_most_heat": [{"branch": 2, "at": "q = (0, 1/5, 0)", "equivalent_wavevectors": 2, "frequency_cm-1": 22, "speed_km_per_s": 3.8, "lifetime_ps": 150, "percent_of_heat": 6.5}, {"branch": 2, "at": "q = (1/13, 0, 0)", "equivalent_wavevectors": 2, "frequency_cm-1": 24, "speed_km_per_s": 3.7, "lifetime_ps": 92, "percent_of_heat": 4.3}, {"branch": 2, "at": "q = (1/13, 0, 1/15)", "equivalent_wavevectors": 4, "frequency_cm-1": 26, "speed_km_per_s": 3.5, "lifetime_ps": 44, "percent_of_heat": 2.8}, {"branch": 3, "at": "q = (0, 1/5, 1/15)", "equivalent_wavevectors": 4, "frequency_cm-1": 41, "speed_km_per_s": 5.8, "lifetime_ps": 12, "percent_of_heat": 2.0}, {"branch": 3, "at": "q = (1/13, 1/5, 1/15)", "equivalent_wavevectors": 8, "frequency_cm-1": 58, "speed_km_per_s": 5.7, "lifetime_ps": 6.3, "percent_of_heat": 1.9}, {"branch": 3, "at": "q = (0, 1/5, 0)", "equivalent_wavevectors": 2, "frequency_cm-1": 39, "speed_km_per_s": 6.5, "lifetime_ps": 16, "percent_of_heat": 1.9}, {"branch": 3, "at": "q = (0, 0, 1/15)", "equivalent_wavevectors": 2, "frequency_cm-1": 24, "speed_km_per_s": 4.1, "lifetime_ps": 37, "percent_of_heat": 1.7}, {"branch": 3, "at": "q = (1/13, 1/5, 0)", "equivalent_wavevectors": 4, "frequency_cm-1": 56, "speed_km_per_s": 6.0, "lifetime_ps": 8.6, "percent_of_heat": 1.7}], "heat_capacity_weighted_anharmonic_linewidth_percent_of_frequency": 6.2, "cubic_forces_at_classical_thermal_displacements_percent_of_harmonic": 30, "four_phonon_percent_of_heat_carrying_phonons_scattering": 13, "tunnelling_percent_of_conductivity": 10}, "structure": {"cell": {"a": 3.969, "b": 11.59, "c": 3.893}, "sites": [["Ba", "2a", 0, 0, 0], ["Cu", "4j", 0, 0.3357, 0.5], ["O", "2c", 0.5, 0, 0.5], ["O", "4j", 0, 0.1737, 0.5]], "relaxed_in": "r²SCAN", "starting_structure": "a calculated one, made by putting other elements into a structure from the Materials Project or the Crystallography Open Database and relaxing it with the learned potential PET-OMat"}, "ground_state": {"method": "r²SCAN", "program": "dft", "energy_above_hull_meV_per_atom": 11, "magnetic_order": "antiferromagnetic"}, "notes_on_the_results": {"notes": ["The forces are those of the antiferromagnetic state that was calculated, at 0 K. Its spins then have less symmetry than the crystal, so the fit averages the force constants over their domains, and misses the harmonic forces by 2.6%. Heat that the spins carry is left out, and so is their scattering of phonons. That scattering would lower the lattice's part, above all where the spins are disordered. In our test at 300 K, MnF₂, MnO and MnTe, and NiO and Fe₂O₃ with a U, came out at 0.7 to 1.4 times their measured conductivities, but Cr₂O₃ at 3.4 times.", "The conductivity would be 16% higher without four-phonon scattering, and 2% lower in the relaxation-time approximation.", "Our own correction for the longest sound waves, which phono3py's mesh samples poorly, gives 11% of the conductivity.", "Tunnelling isn't calculated again for the mean values without four-phonon scattering, with one isotope of each element and in grains, but is held at 0.31 W/(m K).", "By the fitted force constants, the lowest optical mode at Γ is 114 cm⁻¹, moving the atoms mostly along c, with 44% of its kinetic energy on Ba, 33% on Cu and 23% on O (17% on O2); and the lowest mode of the waves that double the cell, at q = (1, 0, 1/2) ≡ (0, 1, 1/2), is 31 cm⁻¹, with 49% of its kinetic energy on Ba and 41% on Cu. Under 40 cm⁻¹ the fit can be off by tens of cm⁻¹, and can hide a weak instability.", "At 600 K its phonons are strongly damped. Heat then also shifts their frequencies, which is left out, and can change the value by a third or more.", "A separate calculation of its harmonic spectrum, by frozen waves, found no imaginary mode at its own wavevectors.", "The remaining notes are on the crystal's structure and ground state.", "Without a U, the gap in r²SCAN of a compound with moments on an open d shell can be several times too narrow."]}, "run_times": {"this_property": ["Drawing of randomly displaced supercells: 1 s on 4 vCPUs (AMD EPYC).", "r²SCAN single point, 80 runs (spin-polarised): from 14 s (36 atoms, 12 k-points) to 78 s (60 atoms, 12 k-points) on 16 vCPUs, summing to 38 min.", "PBEsol+U single point, 4 runs (12 atoms, spin-polarised): from 9 s (36 k-points, light settings) to 16 s (48 k-points) on 4 vCPUs (AMD EPYC), summing to 48 s.", "PBEsol+U single point (12 atoms, 245 k-points, spin-polarised): 9 s on 16 vCPUs (AMD EPYC).", "PBEsol+U search for the lowest filling of the orbitals, 2 runs (12 atoms, 18 k-points, spin-polarised, light settings): 7 to 8 s each on 4 vCPUs (AMD EPYC).", "PBEsol+U relaxation (12 atoms, 48 k-points, spin-polarised, 6 steps): 22 s on 4 vCPUs (AMD EPYC).", "PBEsol+U single point with band energies, 3 runs (12 atoms, 245 k-points, spin-polarised): from 18 s (bands at 75 k-points) to 22 s (bands at 102 k-points) on 16 vCPUs (AMD EPYC), summing to 60 s.", "PBEsol+U DFPT permittivity and Born charges with their ground state (12 atoms, 147 k-points, 1,152-point k-mesh for the field's response in a reduced basis, spin-polarised): 6.0 min on 32 vCPUs (AMD EPYC).", "phono3py and FourPhonon, phonon Boltzmann transport with three-phonon scattering and randomly sampled four-phonon processes, after a fit of force constants to given forces (6 atoms, 1,950 three-phonon q-points): 4.1 min on 16 vCPUs (AMD EPYC).", "Together these used 15 vCPU-hours."]}}